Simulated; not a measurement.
{"material": "amorphous SiO₂ on SiGe", "family": "amorphous insulators on silicon, germanium and other cubic channels", "design": {"channel": "SiGe", "host": "Si", "guest": null, "share": 0.4, "nitrogen": 0}, "what": "one periodic stack of amorphous SiO₂ and SiGe(001), with two interfaces", "formula": "Ge44O106Si89", "method": "A stack is periodic, with two abrupt interfaces on SiGe(001), and has no native oxide, interlayer, hydrogen or fixed charge. The insulator has just enough extra anions to take the electrons of the faces' cut bonds. The channel is an unstrained, ordered cell of eight atoms, and not a random alloy. The insulator was melted and quenched between the faces by the learned potential PET-MAD, with every mass set to 25 u, under restraints that keep the channel whole, its back bonds free of anions, the anions apart and the film unpolarised. Then r²SCAN relaxed it for up to about eight steps at one k-point, with the channel's inner planes held, and lined up the two sides by the potentials at their atoms. The insulator's edges are medians over 6 cells of the glass alone, which PET-MAD quenched and r²SCAN relaxed. They are from PBE0 with 1/ε∞ of exact exchange, in one snapshot of PET-MAD's zero-point and 300 K vibrations. The channel's edges are HSE06's at r²SCAN's lattice, with the valence edge raised as spin–orbit coupling raises r²SCAN's. The code is our DFT code, but for the channel's lattice and spin–orbit shift and the glass's ε∞, which are VASP's.", "check_against_measurements": {"summary": "This method failed its check, against internal photoemission from one group on 12 channels and photoemission from seven groups on silicon. Between channels, a change in the insulator's conduction edge over the channel's valence edge was 0.68 eV off (root mean square), where 0.5 was allowed and predicting no change gives 0.70. A change of insulator was 0.69 eV off for electrons, against 0.64, and 0.87 for holes, against 0.92. Without silica, both were about twice as far off as predicting no change. Against internal photoemission, the conduction edges of insulators other than silica lay 0.5 eV too low on silicon, on average, and 0.5 eV too high on germanium. Barriers for holes were 0.7 eV too high on average, and Al₂O₃'s and HfO₂'s on silicon 0.9 to 2.3 eV too high. Nine of the alloy channels weren't compared, SiGe among them. The channel's gap, which the barrier for electrons subtracts, is unchecked, as are the density, the permittivity and the bonds.", "properties": {}}, "caveats": ["The potential feels no long-range field, and it sets where the ions near the interface end up, and so the interface's dipole. Melting eight pairs again in r²SCAN moved their mean barriers by up to 0.7 eV, and the standard errors leave that out.", "A stack has a gap if r²SCAN gives it over 0.3 eV at its one k-point. The others are averaged in, and the mean is unsound if they are the majority.", "By our own rule, a cell is partly crystallised if its cations' strongest Bragg peak is over half a perfect crystal's. Glassy ones have 0.15 to 0.4 of it, and some lie between.", "The hybrid's gaps of these glasses can miss those of real films by about 2 eV either way. Silica's is 9.9 eV against a measured 8.9 (Afanas'ev and Stesmans, 2000)."], "this_stack": {"electron_barrier_ev": 3.739, "hole_barrier_ev": 5.21, "r2scan_gap_at_one_k_point_ev": 0.404}, "mean_of_all_stacks": {"electron_barrier_ev": 3.876, "hole_barrier_ev": 5.073, "percent_with_a_gap": 80.0}, "partly_crystallised": false, "strongest_bragg_peak_of_the_cations": 0.186, "mean_atom_of_the_channel_faces": {"bonds_to_insulator_anions": 1.938, "bonds_to_insulator_cations": 0.0, "bonds_along_the_face": 0.0, "share_with_under_four_bonds": 0.125}, "largest_force_left_ev_angstrom": 0.051, "quench_ps": 13.8, "structure_from_learned_potential": {"lattice_angstrom": [[11.106, 0.0, 0.0], [0.0, 11.106, 0.0], [0.0, 0.0, 32.569]], "sites_fractional": [["Si", 0.0375, 0.0134, 0.4238], ["Ge", 0.2148, 0.2595, 0.4311], ["Si", 0.9938, 0.5045, 0.426], ["Ge", 0.2737, 0.7791, 0.4289], ["Si", 0.4947, 0.9873, 0.4157], ["Ge", 0.7959, 0.2846, 0.4257], ["Si", 0.5118, 0.4961, 0.4312], ["Ge", 0.804, 0.8132, 0.4222], ["Si", 0.1138, 0.3876, 0.3813], ["Ge", 0.3794, 0.1464, 0.3865], ["Si", 0.1285, 0.8717, 0.3817], ["Ge", 0.3864, 0.6239, 0.3885], ["Si", 0.6304, 0.3781, 0.3855], ["Ge", 0.8889, 0.124, 0.3844], ["Si", 0.6329, 0.8733, 0.3794], ["Ge", 0.8782, 0.635, 0.3838], ["Si", 0.0062, 0.2506, 0.3401], ["Ge", 0.2534, 0.0091, 0.3425], ["Si", 0.0055, 0.7495, 0.3404], ["Ge", 0.2526, 0.506, 0.343], ["Si", 0.5087, 0.2562, 0.3419], ["Ge", 0.7516, 0.0073, 0.3405], ["Si", 0.5042, 0.7472, 0.3412], ["Ge", 0.7487, 0.5063, 0.3419], ["Si", 0.1223, 0.125, 0.2984], ["Ge", 0.3778, 0.375, 0.2984], ["Si", 0.1223, 0.625, 0.2984], ["Ge", 0.3778, 0.875, 0.2984], ["Si", 0.6223, 0.125, 0.2984], ["Ge", 0.8778, 0.375, 0.2984], ["Si", 0.6223, 0.625, 0.2984], ["Ge", 0.8778, 0.875, 0.2984], ["Si", 0.0027, 0.0, 0.2558], ["Ge", 0.2472, 0.25, 0.2558], ["Si", 0.0027, 0.5, 0.2558], ["Ge", 0.2472, 0.75, 0.2558], ["Si", 0.5027, 0.0, 0.2558], ["Ge", 0.7472, 0.25, 0.2558], ["Si", 0.5027, 0.5, 0.2558], ["Ge", 0.7472, 0.75, 0.2558], ["Si", 0.1223, 0.375, 0.2131], ["Ge", 0.3778, 0.125, 0.2131], ["Si", 0.1223, 0.875, 0.2131], ["Ge", 0.3778, 0.625, 0.2131], ["Si", 0.6223, 0.375, 0.2131], ["Ge", 0.8778, 0.125, 0.2131], ["Si", 0.6223, 0.875, 0.2131], ["Ge", 0.8778, 0.625, 0.2131], ["Si", 0.0027, 0.25, 0.1705], ["Ge", 0.2472, 0.0, 0.1705], ["Si", 0.0027, 0.75, 0.1705], ["Ge", 0.2472, 0.5, 0.1705], ["Si", 0.5027, 0.25, 0.1705], ["Ge", 0.7472, 0.0, 0.1705], ["Si", 0.5027, 0.75, 0.1705], ["Ge", 0.7472, 0.5, 0.1705], ["Si", 0.1223, 0.125, 0.1279], ["Ge", 0.3778, 0.375, 0.1279], ["Si", 0.1223, 0.625, 0.1279], ["Ge", 0.3778, 0.875, 0.1279], ["Si", 0.6223, 0.125, 0.1279], ["Ge", 0.8778, 0.375, 0.1279], ["Si", 0.6223, 0.625, 0.1279], ["Ge", 0.8778, 0.875, 0.1279], ["Si", 0.0033, 0.9983, 0.0882], ["Ge", 0.2486, 0.2484, 0.086], ["Si", 0.001, 0.4969, 0.0818], ["Ge", 0.2502, 0.7409, 0.0847], ["Si", 0.508, 0.9997, 0.0861], ["Ge", 0.7518, 0.2441, 0.0856], ["Si", 0.501, 0.5054, 0.0855], ["Ge", 0.7491, 0.7433, 0.0827], ["Si", 0.1263, 0.3618, 0.0396], ["Ge", 0.3876, 0.1283, 0.0463], ["Si", 0.1162, 0.8692, 0.048], ["Ge", 0.3874, 0.6316, 0.0378], ["Si", 0.6163, 0.3678, 0.0485], ["Ge", 0.8951, 0.1243, 0.0429], ["Si", 0.6189, 0.875, 0.0408], ["Ge", 0.8788, 0.6244, 0.0362], ["Si", 0.0533, 0.1951, 0.9971], ["Ge", 0.2579, 0.9915, 0.012], ["Si", 0.0407, 0.7844, 0.9875], ["Ge", 0.2797, 0.4714, 0.0006], ["Si", 0.4863, 0.2697, 0.0034], ["Ge", 0.7599, 0.0006, 0.0046], ["Si", 0.4718, 0.7959, 0.9948], ["Ge", 0.7296, 0.481, 0.0014], ["O", 0.6277, 0.1217, 0.5289], ["O", 0.7881, 0.0189, 0.952], ["O", 0.888, 0.6119, 0.7598], ["Si", 0.2329, 0.7304, 0.8404], ["Si", 0.8225, 0.2193, 0.6915], ["O", 0.5385, 0.2568, 0.8822], ["Si", 0.1752, 0.3228, 0.8504], ["O", 0.5884, 0.0411, 0.9106], ["O", 0.6443, 0.6617, 0.5337], ["O", 0.1369, 0.7584, 0.8035], ["Si", 0.3535, 0.4915, 0.8127], ["Si", 0.8179, 0.5465, 0.7973], ["Si", 0.5893, 0.3271, 0.651], ["O", 0.1111, 0.4148, 0.6409], ["O", 0.6741, 0.923, 0.6688], ["O", 0.9203, 0.5176, 0.8317], ["Si", 0.9117, 0.3481, 0.9443], ["O", 0.3633, 0.1548, 0.5797], ["O", 0.7917, 0.9819, 0.8706], ["O", 0.9998, 0.6109, 0.916], ["O", 0.5611, 0.2995, 0.7583], ["O", 0.4323, 0.1962, 0.492], ["O", 0.1995, 0.9813, 0.8043], ["O", 0.696, 0.6211, 0.6102], ["Si", 0.2971, 0.1003, 0.8855], ["O", 0.9009, 0.4079, 0.6113], ["O", 0.8456, 0.9487, 0.6145], ["O", 0.4949, 0.4996, 0.8231], ["O", 0.7978, 0.2879, 0.5515], ["O", 0.8984, 0.4006, 0.4425], ["O", 0.8793, 0.7685, 0.8759], ["O", 0.7845, 0.3682, 0.9665], ["O", 0.9356, 0.5206, 0.6846], ["O", 0.2763, 0.7948, 0.4835], ["O", 0.7072, 0.616, 0.821], ["O", 0.0886, 0.6459, 0.9892], ["Si", 0.4607, 0.3366, 0.5033], ["O", 0.4961, 0.2628, 0.682], ["Si", 0.8863, 0.4012, 0.5619], ["O", 0.3682, 0.8947, 0.9849], ["O", 0.1831, 0.0231, 0.5305], ["O", 0.1228, 0.4372, 0.8783], ["O", 0.1298, 0.8981, 0.6722], ["O", 0.2433, 0.342, 0.7058], ["O", 0.51, 0.7727, 0.4811], ["O", 0.9508, 0.9591, 0.5438], ["O", 0.5829, 0.7046, 0.6757], ["Si", 0.503, 0.203, 0.7266], ["Si", 0.2276, 0.1038, 0.5706], ["O", 0.1951, 0.0181, 0.609], ["Si", 0.5532, 0.8459, 0.6669], ["O", 0.4329, 0.9369, 0.7788], ["O", 0.3454, 0.8225, 0.8379], ["O", 0.5671, 0.0332, 0.4564], ["O", 0.017, 0.9484, 0.8952], ["Si", 0.7018, 0.2955, 0.7735], ["Si", 0.3403, 0.9536, 0.8161], ["O", 0.0431, 0.3111, 0.8271], ["Si", 0.402, 0.757, 0.6013], ["O", 0.4953, 0.8546, 0.6211], ["O", 0.5441, 0.2948, 0.6048], ["O", 0.6045, 0.3515, 0.5104], ["Si", 0.5796, 0.6034, 0.6395], ["Si", 0.814, 0.952, 0.6628], ["O", 0.1884, 0.3022, 0.4841], ["O", 0.2946, 0.3629, 0.826], ["Si", 0.2379, 0.4762, 0.7283], ["Si", 0.087, 0.8935, 0.7925], ["O", 0.7026, 0.2317, 0.8185], ["O", 0.7548, 0.4291, 0.7781], ["O", 0.1663, 0.7605, 0.8837], ["Si", 0.0433, 0.0229, 0.5131], ["O", 0.1555, 0.2302, 0.5638], ["Si", 0.0323, 0.8448, 0.7036], ["Si", 0.515, 0.0768, 0.5007], ["O", 0.6028, 0.5342, 0.971], ["O", 0.7594, 0.6472, 0.9302], ["O", 0.3789, 0.0643, 0.8459], ["O", 0.7207, 0.2748, 0.6611], ["O", 0.2268, 0.5105, 0.9496], ["Si", 0.461, 0.999, 0.7356], ["O", 0.7853, 0.2316, 0.7394], ["O", 0.024, 0.9552, 0.4695], ["Si", 0.7338, 0.057, 0.9077], ["Si", 0.6306, 0.693, 0.4858], ["O", 0.9639, 0.9182, 0.818], ["O", 0.3746, 0.1497, 0.9236], ["O", 0.7553, 0.1987, 0.8965], ["Si", 0.3997, 0.827, 0.5082], ["O", 0.0478, 0.8269, 0.6005], ["O", 0.0089, 0.3866, 0.5352], ["O", 0.6098, 0.5752, 0.4565], ["Si", 0.6738, 0.2791, 0.8646], ["O", 0.3788, 0.9035, 0.4231], ["O", 0.8272, 0.5273, 0.5486], ["Si", 0.9875, 0.4168, 0.8578], ["O", 0.5858, 0.0783, 0.7311], ["Si", 0.7548, 0.6424, 0.5654], ["O", 0.5848, 0.4705, 0.6587], ["Si", 0.4046, 0.294, 0.589], ["O", 0.4328, 0.9681, 0.5177], ["Si", 0.0869, 0.5503, 0.9507], ["O", 0.3943, 0.763, 0.5522], ["O", 0.1541, 0.0955, 0.9854], ["O", 0.0572, 0.7051, 0.7119], ["O", 0.0512, 0.9169, 0.7459], ["O", 0.5621, 0.2106, 0.9655], ["Si", 0.8877, 0.7047, 0.92], ["O", 0.3297, 0.3613, 0.6248], ["O", 0.8452, 0.0808, 0.6815], ["Si", 0.1402, 0.8834, 0.9092], ["O", 0.2813, 0.5957, 0.8369], ["Si", 0.2439, 0.4104, 0.6603], ["O", 0.1976, 0.1994, 0.8746], ["O", 0.1016, 0.502, 0.7447], ["O", 0.9168, 0.7908, 0.9598], ["O", 0.3943, 0.3693, 0.5461], ["Si", 0.6115, 0.5403, 0.8494], ["O", 0.3785, 0.1241, 0.7334], ["O", 0.4546, 0.6252, 0.614], ["O", 0.2704, 0.787, 0.6192], ["O", 0.763, 0.2173, 0.4731], ["O", 0.8431, 0.757, 0.5667], ["O", 0.3347, 0.5037, 0.7636], ["O", 0.457, 0.898, 0.7001], ["O", 0.9055, 0.3725, 0.8956], ["O", 0.3865, 0.3602, 0.9851], ["Si", 0.7034, 0.2446, 0.5172], ["O", 0.1337, 0.1212, 0.4292], ["O", 0.8962, 0.8547, 0.6867], ["O", 0.7497, 0.7616, 0.471], ["O", 0.9456, 0.2891, 0.6808], ["Si", 0.9721, 0.4093, 0.6544], ["O", 0.1371, 0.8526, 0.9574], ["O", 0.9755, 0.2203, 0.9554], ["Si", 0.1628, 0.8826, 0.6244], ["Si", 0.0921, 0.2753, 0.5209], ["O", 0.2453, 0.9769, 0.9025], ["O", 0.0851, 0.5807, 0.4511], ["Si", 0.9206, 0.8709, 0.5815], ["O", 0.4269, 0.4201, 0.4637], ["O", 0.0065, 0.1631, 0.5069], ["Si", 0.6145, 0.6356, 0.9356], ["O", 0.0049, 0.4403, 0.9666], ["O", 0.5634, 0.6108, 0.8899], ["O", 0.5417, 0.753, 0.9531], ["Si", 0.9919, 0.5829, 0.7256], ["Si", 0.913, 0.9055, 0.8637], ["O", 0.6872, 0.4235, 0.8651], ["Si", 0.5167, 0.1661, 0.9205], ["O", 0.2711, 0.5414, 0.6836]]}, "structure_after_r2scan": {"lattice_angstrom": [[11.106, 0.0, 0.0], [0.0, 11.106, 0.0], [0.0, 0.0, 32.569]], "sites_fractional": [["Si", 0.0294, 0.0112, 0.4235], ["Ge", 0.2069, 0.2537, 0.4322], ["Si", 0.9856, 0.5006, 0.4263], ["Ge", 0.2653, 0.7781, 0.4268], ["Si", 0.4922, 0.9793, 0.415], ["Ge", 0.7862, 0.2825, 0.4261], ["Si", 0.5049, 0.4962, 0.4309], ["Ge", 0.8059, 0.8228, 0.4275], ["Si", 0.1113, 0.3844, 0.3807], ["Ge", 0.3757, 0.1409, 0.3849], ["Si", 0.1203, 0.8706, 0.3813], ["Ge", 0.3796, 0.6225, 0.3888], ["Si", 0.6241, 0.3769, 0.3862], ["Ge", 0.8818, 0.1236, 0.3856], ["Si", 0.634, 0.8631, 0.3791], ["Ge", 0.8629, 0.6388, 0.3838], ["Si", 0.0017, 0.2471, 0.3407], ["Ge", 0.2485, 0.005, 0.3423], ["Si", 0.9993, 0.7453, 0.3405], ["Ge", 0.2497, 0.5036, 0.3427], ["Si", 0.5056, 0.2544, 0.3418], ["Ge", 0.749, 0.0033, 0.3407], ["Si", 0.5003, 0.7451, 0.3414], ["Ge", 0.7464, 0.502, 0.3421], ["Si", 0.1223, 0.125, 0.2984], ["Ge", 0.3778, 0.375, 0.2984], ["Si", 0.1223, 0.625, 0.2984], ["Ge", 0.3778, 0.875, 0.2984], ["Si", 0.6223, 0.125, 0.2984], ["Ge", 0.8778, 0.375, 0.2984], ["Si", 0.6223, 0.625, 0.2984], ["Ge", 0.8778, 0.875, 0.2984], ["Si", 0.0027, 0.0, 0.2558], ["Ge", 0.2472, 0.25, 0.2558], ["Si", 0.0027, 0.5, 0.2558], ["Ge", 0.2472, 0.75, 0.2558], ["Si", 0.5027, 0.0, 0.2558], ["Ge", 0.7472, 0.25, 0.2558], ["Si", 0.5027, 0.5, 0.2558], ["Ge", 0.7472, 0.75, 0.2558], ["Si", 0.1223, 0.375, 0.2131], ["Ge", 0.3778, 0.125, 0.2131], ["Si", 0.1223, 0.875, 0.2131], ["Ge", 0.3778, 0.625, 0.2131], ["Si", 0.6223, 0.375, 0.2131], ["Ge", 0.8778, 0.125, 0.2131], ["Si", 0.6223, 0.875, 0.2131], ["Ge", 0.8778, 0.625, 0.2131], ["Si", 0.0027, 0.25, 0.1705], ["Ge", 0.2472, 0.0, 0.1705], ["Si", 0.0027, 0.75, 0.1705], ["Ge", 0.2472, 0.5, 0.1705], ["Si", 0.5027, 0.25, 0.1705], ["Ge", 0.7472, 0.0, 0.1705], ["Si", 0.5027, 0.75, 0.1705], ["Ge", 0.7472, 0.5, 0.1705], ["Si", 0.1223, 0.125, 0.1279], ["Ge", 0.3778, 0.375, 0.1279], ["Si", 0.1223, 0.625, 0.1279], ["Ge", 0.3778, 0.875, 0.1279], ["Si", 0.6223, 0.125, 0.1279], ["Ge", 0.8778, 0.375, 0.1279], ["Si", 0.6223, 0.625, 0.1279], ["Ge", 0.8778, 0.875, 0.1279], ["Si", 0.0021, 0.9985, 0.0883], ["Ge", 0.2478, 0.2498, 0.0863], ["Si", 0.9986, 0.4992, 0.0812], ["Ge", 0.2501, 0.7413, 0.0847], ["Si", 0.5069, 0.0015, 0.0863], ["Ge", 0.7507, 0.246, 0.0861], ["Si", 0.4996, 0.5069, 0.0855], ["Ge", 0.7492, 0.7429, 0.0831], ["Si", 0.1267, 0.365, 0.0395], ["Ge", 0.3878, 0.131, 0.0462], ["Si", 0.1177, 0.8715, 0.0481], ["Ge", 0.3851, 0.6321, 0.0367], ["Si", 0.6195, 0.3732, 0.0484], ["Ge", 0.8963, 0.1281, 0.0431], ["Si", 0.6181, 0.8745, 0.0414], ["Ge", 0.8833, 0.635, 0.0351], ["Si", 0.054, 0.1994, 0.9981], ["Ge", 0.2582, 0.9931, 0.0126], ["Si", 0.0414, 0.7848, 0.9881], ["Ge", 0.2795, 0.4708, 0.9992], ["Si", 0.4885, 0.274, 0.0051], ["Ge", 0.7622, 0.0014, 0.0054], ["Si", 0.4723, 0.797, 0.9954], ["Ge", 0.7333, 0.4875, 0.002], ["O", 0.6129, 0.1179, 0.5286], ["O", 0.7883, 0.0261, 0.953], ["O", 0.88, 0.6032, 0.7587], ["Si", 0.2266, 0.7352, 0.8409], ["Si", 0.8037, 0.2106, 0.6917], ["O", 0.5329, 0.2581, 0.885], ["Si", 0.1737, 0.3254, 0.8492], ["O", 0.5886, 0.0421, 0.912], ["O", 0.6301, 0.6568, 0.5339], ["O", 0.1279, 0.7655, 0.8051], ["Si", 0.3472, 0.4973, 0.8105], ["Si", 0.8088, 0.5394, 0.7962], ["Si", 0.5729, 0.3214, 0.6496], ["O", 0.099, 0.3929, 0.6418], ["O", 0.6586, 0.91, 0.6677], ["O", 0.9108, 0.5071, 0.8302], ["Si", 0.9138, 0.3523, 0.9455], ["O", 0.3508, 0.1482, 0.5776], ["O", 0.7903, 0.9823, 0.8721], ["O", 0.9985, 0.6109, 0.9152], ["O", 0.5459, 0.2952, 0.7572], ["O", 0.4217, 0.1947, 0.4899], ["O", 0.2002, 0.9859, 0.8009], ["O", 0.682, 0.6214, 0.6104], ["Si", 0.2993, 0.1026, 0.8853], ["O", 0.8873, 0.3991, 0.6121], ["O", 0.834, 0.9357, 0.615], ["O", 0.4881, 0.5035, 0.8223], ["O", 0.7833, 0.2796, 0.5526], ["O", 0.8904, 0.3984, 0.4424], ["O", 0.8876, 0.772, 0.8739], ["O", 0.7873, 0.3695, 0.9683], ["O", 0.9302, 0.5123, 0.6842], ["O", 0.2614, 0.794, 0.4814], ["O", 0.7019, 0.6142, 0.8198], ["O", 0.1033, 0.6519, 0.9858], ["Si", 0.4509, 0.3345, 0.5022], ["O", 0.4765, 0.2624, 0.6807], ["Si", 0.8712, 0.3932, 0.5629], ["O", 0.3692, 0.8961, 0.9854], ["O", 0.1686, 0.016, 0.5302], ["O", 0.1196, 0.4411, 0.8758], ["O", 0.1096, 0.8956, 0.6708], ["O", 0.2402, 0.3382, 0.7062], ["O", 0.4946, 0.7675, 0.482], ["O", 0.9347, 0.9551, 0.5434], ["O", 0.5575, 0.6967, 0.6746], ["Si", 0.4871, 0.2009, 0.7248], ["Si", 0.2147, 0.0963, 0.5698], ["O", 0.1868, 0.0096, 0.6084], ["Si", 0.5343, 0.8389, 0.6656], ["O", 0.4332, 0.9378, 0.7782], ["O", 0.3397, 0.8263, 0.8371], ["O", 0.5588, 0.0284, 0.4562], ["O", 0.0156, 0.954, 0.8964], ["Si", 0.6859, 0.2911, 0.7731], ["Si", 0.3388, 0.9568, 0.8151], ["O", 0.0398, 0.3044, 0.828], ["Si", 0.3839, 0.7521, 0.6], ["O", 0.4779, 0.8496, 0.6197], ["O", 0.5311, 0.285, 0.6035], ["O", 0.5943, 0.3476, 0.5099], ["Si", 0.5616, 0.5987, 0.6374], ["Si", 0.7981, 0.9416, 0.6628], ["O", 0.1735, 0.3004, 0.4846], ["O", 0.2884, 0.3678, 0.8227], ["Si", 0.2322, 0.4749, 0.7267], ["Si", 0.0833, 0.9006, 0.7921], ["O", 0.6851, 0.23, 0.8185], ["O", 0.7409, 0.4242, 0.777], ["O", 0.165, 0.7629, 0.8852], ["Si", 0.0291, 0.0177, 0.5128], ["O", 0.1411, 0.2221, 0.564], ["Si", 0.0179, 0.8406, 0.7038], ["Si", 0.5021, 0.0739, 0.4995], ["O", 0.6084, 0.5382, 0.9698], ["O", 0.7578, 0.6596, 0.9274], ["O", 0.3789, 0.0671, 0.8449], ["O", 0.7023, 0.2691, 0.6619], ["O", 0.2272, 0.5038, 0.9475], ["Si", 0.4502, 0.9965, 0.7338], ["O", 0.769, 0.2231, 0.7398], ["O", 0.0141, 0.9515, 0.469], ["Si", 0.7331, 0.0604, 0.9084], ["Si", 0.6179, 0.6923, 0.4862], ["O", 0.9648, 0.9351, 0.8186], ["O", 0.3742, 0.1422, 0.9254], ["O", 0.7523, 0.2012, 0.8955], ["Si", 0.3825, 0.8257, 0.5071], ["O", 0.0369, 0.8201, 0.5984], ["O", 0.9939, 0.38, 0.5363], ["O", 0.6023, 0.5751, 0.4565], ["Si", 0.6651, 0.2793, 0.8649], ["O", 0.3757, 0.8976, 0.4221], ["O", 0.8101, 0.5184, 0.5498], ["Si", 0.9832, 0.4127, 0.8575], ["O", 0.5724, 0.0775, 0.7265], ["Si", 0.7405, 0.6367, 0.5653], ["O", 0.5682, 0.4651, 0.6557], ["Si", 0.392, 0.2869, 0.5872], ["O", 0.4168, 0.967, 0.5159], ["Si", 0.0898, 0.5526, 0.9493], ["O", 0.3686, 0.7659, 0.5516], ["O", 0.156, 0.1013, 0.9867], ["O", 0.0462, 0.7011, 0.7113], ["O", 0.0419, 0.9133, 0.7456], ["O", 0.5624, 0.2088, 0.9677], ["Si", 0.8902, 0.7087, 0.9185], ["O", 0.3171, 0.3533, 0.6232], ["O", 0.8244, 0.0728, 0.6806], ["Si", 0.1386, 0.8877, 0.9102], ["O", 0.2747, 0.6007, 0.835], ["Si", 0.2331, 0.4, 0.6596], ["O", 0.2059, 0.2079, 0.8752], ["O", 0.0965, 0.499, 0.744], ["O", 0.921, 0.7945, 0.958], ["O", 0.3829, 0.3646, 0.5449], ["Si", 0.6054, 0.5417, 0.8488], ["O", 0.3652, 0.1198, 0.7331], ["O", 0.4396, 0.6198, 0.6104], ["O", 0.2553, 0.7777, 0.6212], ["O", 0.7553, 0.2134, 0.4736], ["O", 0.8326, 0.7484, 0.5655], ["O", 0.3298, 0.5099, 0.7612], ["O", 0.4405, 0.8944, 0.6989], ["O", 0.9047, 0.3738, 0.8967], ["O", 0.3895, 0.3618, 0.9848], ["Si", 0.6913, 0.2391, 0.517], ["O", 0.1305, 0.1148, 0.43], ["O", 0.8795, 0.8489, 0.689], ["O", 0.7354, 0.766, 0.4733], ["O", 0.9275, 0.2798, 0.6818], ["Si", 0.9598, 0.3973, 0.6549], ["O", 0.1362, 0.8631, 0.9586], ["O", 0.9794, 0.225, 0.9557], ["Si", 0.1488, 0.8757, 0.6238], ["Si", 0.0778, 0.2697, 0.5213], ["O", 0.2424, 0.9789, 0.8994], ["O", 0.0727, 0.5824, 0.4508], ["Si", 0.9083, 0.8631, 0.5804], ["O", 0.418, 0.4209, 0.4633], ["O", 0.9932, 0.1581, 0.5066], ["Si", 0.6149, 0.6405, 0.9348], ["O", 0.005, 0.4471, 0.9673], ["O", 0.5604, 0.6126, 0.8895], ["O", 0.5403, 0.7557, 0.953], ["Si", 0.985, 0.5768, 0.7249], ["Si", 0.9143, 0.912, 0.864], ["O", 0.6799, 0.4235, 0.8642], ["Si", 0.5153, 0.1648, 0.923], ["O", 0.257, 0.5349, 0.6806]]}, "definitions": "The barrier for holes is the channel's valence edge less the insulator's, and that for electrons is the insulator's conduction edge less the channel's. By our own rule, the glass's valence edge passes over one filled level for every 20 anions, which in oxides usually puts it 0.2 to 0.7 eV under the highest, and with nitrogen can put it further. Its conduction edge passes over up to as many empty levels that are spread over fewer than ten atoms.", "run_times": ["r²SCAN and HSE06 on the channel's crystal in our DFT code (8 atoms): 40 s on 16 vCPUs (AMD EPYC).", "melt, quench and vibrations of the glass with PET-MAD, 6 runs (117 atoms): 2,438 to 2,602 s each on 4 vCPUs (AMD EPYC).", "r²SCAN relaxation of the glass in our DFT code, 6 runs (117 atoms): 114 to 294 s each on 16 vCPUs (AMD EPYC, Intel Xeon).", "levels of the glass in our DFT code, once with HSE06 and twice with dielectric-dependent PBE0, 6 runs (117 atoms): 205 to 374 s each on 16 vCPUs (AMD EPYC, Intel Xeon).", "melt and quench of the insulator on the channel with PET-MAD, 10 runs (239 atoms): 703 to 1,711 s each on 16 vCPUs (AMD EPYC, Intel Xeon).", "r²SCAN relaxation of the stack in our DFT code, 10 runs (239 atoms): 153 to 458 s each on 16 vCPUs (AMD EPYC, Intel Xeon)."]}